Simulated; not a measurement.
{"formula": "BeSnAs2", "space_group": "I-42d", "property": "Seebeck coefficient against doping and temperature", "of": {"carriers": "holes"}, "method": {"name": "Boltzmann equation at a constant relaxation time, on HSE06's bands with spin–orbit coupling, as our own script fitted them to its levels and r²SCAN's", "program": "The DFT code and BoltzTraP2 26.3.1", "known_error": "In our tests on 16 doped crystals with gaps under 1 eV in r²SCAN, it missed 66 measured coefficients by 20 μV/K in the median, and nine in ten by under 70."}, "notes": ["Each mass is that of one parabolic band with as many holes and the same conductivity or Seebeck coefficient.", "The values without an axis are for grains of all orientations side by side.", "While one sign of carrier conducts, the coefficient depends on how the relaxation time changes with energy, and not on its length. The second set of values has scattering in proportion to the density of states, which in doped crystals missed measurements by more, nearly always falling short, and sometimes had the wrong sign.", "Doping only moves the Fermi level in the static crystal's bands, which is crude at 10²¹ per cm³. Phonon drag and polarons are left out, and whether the crystal can be so doped or so heated isn't calculated.", "The remaining notes are on the crystal's structure and ground state.", "With spin–orbit coupling a gap in r²SCAN is usually too narrow, so it needn't be nearer the real one than the gap without."], "caution": "Some of these results are doubtful; see the notes after them.", "values": {"net_doping_per_cm3": [1e+18, 1e+19, 1e+20, 1e+21], "seebeck_coefficient_microvolt_per_K": {"300 K": [376, 210, 94, 34], "600 K": [523, 332, 167, 66], "900 K": [600, 405, 224, 95]}, "seebeck_coefficient_with_scattering_by_density_of_states_microvolt_per_K": {"300 K": [260, 102, 47, 15], "600 K": [401, 216, 91, 30], "900 K": [486, 294, 135, 46]}, "seebeck_coefficient_by_axis_microvolt_per_K": {"a": {"300 K": [371, 207, 95, 34], "600 K": [521, 330, 166, 66], "900 K": [598, 404, 223, 95]}, "c": {"300 K": [390, 217, 94, 35], "600 K": [528, 335, 168, 66], "900 K": [604, 408, 226, 95]}}, "conductivity_over_relaxation_time_1e18_per_ohm_m_s": {"300 K": [0.082, 0.76, 6.8, 58], "600 K": [0.071, 0.7, 6.6, 58], "900 K": [0.066, 0.66, 6.4, 58]}, "conductivity_over_relaxation_time_by_axis_1e18_per_ohm_m_s": {"a": {"300 K": [0.089, 0.8, 7.1, 60], "600 K": [0.074, 0.73, 6.9, 60], "900 K": [0.069, 0.69, 6.7, 60]}, "c": {"300 K": [0.069, 0.67, 6.2, 55], "600 K": [0.063, 0.63, 6.0, 55], "900 K": [0.06, 0.6, 5.9, 54]}}, "undoped_seebeck_coefficient_microvolt_per_K": {"600 K": -63, "900 K": -39}, "undoped_seebeck_coefficient_with_scattering_by_density_of_states_microvolt_per_K": {"600 K": 308, "900 K": 184}, "undoped_seebeck_coefficient_by_axis_microvolt_per_K": {"a": {"600 K": -238, "900 K": -161}, "c": {"600 K": 734, "900 K": 469}}, "undoped_conductivity_over_relaxation_time_1e18_per_ohm_m_s": {"600 K": 3.5e-05, "900 K": 0.0038}, "undoped_conductivity_over_relaxation_time_by_axis_1e18_per_ohm_m_s": {"a": {"600 K": 4.3e-05, "900 K": 0.0046}, "c": {"600 K": 1.9e-05, "900 K": 0.0022}}, "undoped_carriers_of_each_sign_per_cm3": {"600 K": 240000000000000.0, "900 K": 2.8e+16}, "fermi_level_below_the_valence_band_top_eV": {"300 K": [-0.04, 0.04, 0.15, 0.45], "600 K": [-0.15, -0.03, 0.13, 0.44], "900 K": [-0.3, -0.12, 0.08, 0.43]}, "conductivity_mass_in_electron_masses": {"300 K": [0.34, 0.37, 0.41, 0.49], "600 K": [0.4, 0.4, 0.43, 0.48], "900 K": [0.42, 0.43, 0.44, 0.49]}, "seebeck_mass_in_electron_masses": {"300 K": [0.4, 0.48, 0.72, 1.1], "600 K": [0.63, 0.65, 0.77, 1.1], "900 K": [0.77, 0.78, 0.85, 1.1]}, "highest_power_factor_over_relaxation_time_1e10_W_per_m_K2_s": {"300 K": 6.8, "600 K": 26, "900 K": 52}, "doping_at_that_power_factor_per_cm3": {"300 K": 1e+21, "600 K": 1e+21, "900 K": 1e+21}, "seebeck_coefficient_at_that_power_factor_microvolt_per_K": {"300 K": 34, "600 K": 66, "900 K": 95}, "with_a_coefficient_of_at_least_100_microvolt_per_K": {"highest_power_factor_over_relaxation_time_1e10_W_per_m_K2_s": {"300 K": 6.0, "600 K": 22, "900 K": 52}, "doping_at_that_power_factor_per_cm3": {"300 K": 9e+19, "600 K": 4e+20, "900 K": 9e+20}, "seebeck_coefficient_at_that_power_factor_microvolt_per_K": {"300 K": 101, "600 K": 100, "900 K": 102}}, "gap_of_these_bands_eV": 1.22}, "structure": {"cell": {"a": 5.613, "c": 11.295}, "sites": [["Be", "4a", 0, 0, 0], ["Sn", "4b", 0, 0, 0.5], ["As", "8d", 0.1974, 0.25, 0.125]], "relaxed_in": "r²SCAN", "starting_structure": "a calculated one from the Materials Project"}, "ground_state": {"method": "r²SCAN", "program": "dft", "energy_above_hull_meV_per_atom": 0, "magnetic_order": "none"}, "notes_on_the_results": {"notes": ["The bands are r²SCAN's, corrected by a fit to HSE06's own levels at 40 k-points. Near the edges the fit misses a point that is left out of it by about 2 meV, on average.", "The bands have a gap of 1.22 eV, against a gap of 0.88 eV in r²SCAN with spin–orbit coupling.", "Within 0.3 eV of their top, the valence bands have maxima at Γ (one valley) and at Γ (one valley, 0.08 eV lower).", "The sums count the calculated bands' states within 1.2 eV of the band edges, with BoltzTraP2's limit on the Fermi function's argument (fd._FD_XMAX) set to 60. For the second set, our script finds the mean squared velocity at each energy in bins of 0.005 meV, on up to eight randomly shifted k-meshes.", "BoltzTraP2 interpolated the bands from 254 k-points that symmetry leaves distinct, and misses further points near the edges by about 2 meV. As a check, the sums were repeated with those further points in the interpolation, with other random shifts. That changes the given tables of Seebeck coefficients and conductivities by 2% or less, with a coefficient's size taken as at least 86 μV/K and at most 500.", "The undoped values hang on the gap, and the coefficient above all on the assumption that electrons and holes have the same relaxation time. At 600 and 900 K the two sets disagree even in its sign, so the bands alone don't settle it. At 600 and 900 K they hold only for a perfect crystal, since a real one's defects can outnumber so few carriers. At 300 K so few carriers cross the gap that they aren't given.", "The highest power factor is sought among the dopings of 10¹⁷ to 10²¹ per cm³ that give the coefficient the carriers' own sign, and leave the Fermi level within 0.5 eV of the gap. At 300, 600 and 900 K it is still rising at one of those limits. At 300, 600 and 900 K its coefficient is under 100 μV/K in size, so the carriers' own conduction of heat would leave a poor thermoelectric.", "The remaining notes are on the crystal's structure and ground state.", "At its size, the gap in r²SCAN is typically 20 to 40% too narrow, by our tests, and can be under half the real one."]}, "run_times": {"this_property": ["r²SCAN+SOC single point with band energies, 4 runs (8 atoms, 75 k-points): from 12 s (bands at 27 k-points) to 39 s (bands at 119 k-points) on 16 vCPUs (AMD EPYC), summing to 94 s.", "r²SCAN+SOC single point with band energies, 3 runs (8 atoms, 75 k-points): from 23 s (bands at 9 k-points) to 24 s (bands at 5 k-points) on 4 vCPUs (AMD EPYC), summing to 71 s.", "Gaussian-process model of a hybrid's correction to the bands, 3 runs: 1 s each on 4 vCPUs (AMD EPYC), summing to 3 s.", "HSE06+SOC single point with band energies, 2 runs (8 atoms, 3×3×3 k-mesh, light settings): 2.0 min (bands at 15 k-points) and 3.0 min (bands at 19 k-points) on 16 vCPUs (AMD EPYC).", "BoltzTraP2, band interpolation and Boltzmann transport, 2 runs (8 atoms, 16 bands): 22 s (254 irreducible k-points) and 29 s (286 irreducible k-points) on 4 vCPUs (AMD EPYC).", "BoltzTraP2, band interpolation and search for valleys (8 atoms, 16 bands, 254 irreducible k-points): 9 s on 4 vCPUs (AMD EPYC).", "Together these used 1.9 vCPU-hours."]}}